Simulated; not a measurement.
{"series": "Defects on N's site in β-Si3N4, at a charge of +1, as scatterers of heat", "what_changes": "the guest", "about": "These values are gathered from the members' own records, and the series may have further members that aren't given here. A pair of members is compared in the methods that have both. The methods disagree on it if two put it in opposite orders, each by more than any stated margin, and it's otherwise too close to tell if one is within that margin. Signs are counted likewise. A percentage is null where the mean size is within the margin. Agreement between methods doesn't show that they're right.", "quantities": [{"quantity": "the thermal resistivity that 1e20 defects per cm³ add at 300 K, in m K/kW", "methods_and_checks": ["Each value is from VASP's force constants in that method, our T-matrix for one defect, and phono3py's Boltzmann equation, with our own sum over the three lowest branches. HSE06 and PBEsol take part of their force constants from r²SCAN, so the three aren't independent. Scattering by free carriers is left out, and for dopants that give them the measured added resistivity is typically four times r²SCAN's. For other impurities r²SCAN's is typically off by a factor of 1.6, either way. Both missed our pass mark of 1.5. Defects nearly always lower the conductivity, so the tally of signs says little here."], "members": [{"member": "a vacancy, at 2c (0.3333, 0.6667, 0.25)", "note": "Our conductivity of pure β-Si3N4 is 1.5 to 2 times the measured one.", "r²SCAN": 4.4, "HSE06": 4.45, "PBEsol": 4.99}, {"member": "a vacancy, at 6h (0.3303, 0.299, 0.25)", "note": "Our conductivity of pure β-Si3N4 is 1.5 to 2 times the measured one.", "r²SCAN": 5.99, "HSE06": 6.63, "PBEsol": 7.62}, {"member": "C", "note": "It's at 2c (0.3333, 0.6667, 0.25). In r²SCAN the guest has moved 0.6 Å off the site of the N that it replaces, so it isn't a plain substitution. Our conductivity of pure β-Si3N4 is 1.5 to 2 times the measured one.", "r²SCAN": 2.09, "HSE06": 2.17, "PBEsol": 2.69}, {"member": "O", "note": "It's at 2c (0.3333, 0.6667, 0.25). Our conductivity of pure β-Si3N4 is 1.5 to 2 times the measured one.", "r²SCAN": 0.457, "HSE06": 0.459, "PBEsol": 0.529}, {"member": "P", "note": "It's rough in PBEsol, for a reason that its own record gives. It's at 6h (0.3303, 0.299, 0.25). Our conductivity of pure β-Si3N4 is 1.5 to 2 times the measured one.", "r²SCAN": 7.21, "HSE06": 7.49, "PBEsol": 8.88}, {"member": "S", "note": "It's at 2c (0.3333, 0.6667, 0.25). Our conductivity of pure β-Si3N4 is 1.5 to 2 times the measured one.", "r²SCAN": 3.05, "HSE06": 3.11, "PBEsol": 3.73}, {"member": "Se", "note": "It's at 2c (0.3333, 0.6667, 0.25). Our conductivity of pure β-Si3N4 is 1.5 to 2 times the measured one.", "r²SCAN": 6.24, "HSE06": 6.26, "PBEsol": 7.29}], "agreement": {"all methods": {"on_each_member's_sign": {"agree": 7, "disagree": 0}, "on_each_pair's_order": {"agree": 20, "disagree": 1}}, "HSE06 against r²SCAN": {"on_each_member's_sign": {"agree": 7, "disagree": 0}, "on_each_pair's_order": {"agree": 20, "disagree": 1}, "mean_difference": 0.162, "mean_absolute_difference_as_percent_of_the_mean_size": 3.8, "mean_absolute_difference_in_changes_between_members_as_percent_of_their_mean_size": 7.8}, "PBEsol against r²SCAN": {"on_each_member's_sign": {"agree": 7, "disagree": 0}, "on_each_pair's_order": {"agree": 20, "disagree": 1}, "mean_difference": 0.899, "mean_absolute_difference_as_percent_of_the_mean_size": 21.4, "mean_absolute_difference_in_changes_between_members_as_percent_of_their_mean_size": 23.3}}}, {"quantity": "the fall in the conductivity, as a mean over directions, at 300 K with 1e20 defects per cm³, in per cent", "methods_and_checks": ["Each value is from VASP's force constants in that method, our T-matrix for one defect, and phono3py's Boltzmann equation, with our own sum over the three lowest branches. HSE06 and PBEsol take part of their force constants from r²SCAN, so the three aren't independent. Scattering by free carriers is left out, and for dopants that give them the measured added resistivity is typically four times r²SCAN's. For other impurities r²SCAN's is typically off by a factor of 1.6, either way. Both missed our pass mark of 1.5. Defects nearly always lower the conductivity, so the tally of signs says little here."], "members": [{"member": "a vacancy, at 2c (0.3333, 0.6667, 0.25)", "note": "Our conductivity of pure β-Si3N4 is 1.5 to 2 times the measured one.", "r²SCAN": 47.8, "HSE06": 48.0, "PBEsol": 45.1}, {"member": "a vacancy, at 6h (0.3303, 0.299, 0.25)", "note": "Our conductivity of pure β-Si3N4 is 1.5 to 2 times the measured one.", "r²SCAN": 55.5, "HSE06": 57.9, "PBEsol": 55.7}, {"member": "C", "note": "It's at 2c (0.3333, 0.6667, 0.25). In r²SCAN the guest has moved 0.6 Å off the site of the N that it replaces, so it isn't a plain substitution. Our conductivity of pure β-Si3N4 is 1.5 to 2 times the measured one.", "r²SCAN": 30.3, "HSE06": 31.1, "PBEsol": 30.7}, {"member": "O", "note": "It's at 2c (0.3333, 0.6667, 0.25). Our conductivity of pure β-Si3N4 is 1.5 to 2 times the measured one.", "r²SCAN": 8.7, "HSE06": 8.7, "PBEsol": 8.0}, {"member": "P", "note": "It's rough in PBEsol, for a reason that its own record gives. It's at 6h (0.3303, 0.299, 0.25). Our conductivity of pure β-Si3N4 is 1.5 to 2 times the measured one.", "r²SCAN": 60.0, "HSE06": 60.8, "PBEsol": 59.4}, {"member": "S", "note": "It's at 2c (0.3333, 0.6667, 0.25). Our conductivity of pure β-Si3N4 is 1.5 to 2 times the measured one.", "r²SCAN": 38.8, "HSE06": 39.2, "PBEsol": 38.1}, {"member": "Se", "note": "It's at 2c (0.3333, 0.6667, 0.25). Our conductivity of pure β-Si3N4 is 1.5 to 2 times the measured one.", "r²SCAN": 56.5, "HSE06": 56.5, "PBEsol": 54.6}], "agreement": {"margin": 1.0, "all methods": {"on_each_member's_sign": {"agree": 7, "disagree": 0}, "on_each_pair's_order": {"agree": 20, "disagree": 0, "too_close_to_tell": 1}}, "HSE06 against r²SCAN": {"on_each_member's_sign": {"agree": 7, "disagree": 0}, "on_each_pair's_order": {"agree": 20, "disagree": 0, "too_close_to_tell": 1}, "mean_difference": 0.657, "mean_absolute_difference_as_percent_of_the_mean_size": 1.5, "mean_absolute_difference_in_changes_between_members_as_percent_of_their_mean_size": 4.2}, "PBEsol against r²SCAN": {"on_each_member's_sign": {"agree": 7, "disagree": 0}, "on_each_pair's_order": {"agree": 20, "disagree": 0, "too_close_to_tell": 1}, "mean_difference": -0.857, "mean_absolute_difference_as_percent_of_the_mean_size": 2.4, "mean_absolute_difference_in_changes_between_members_as_percent_of_their_mean_size": 6.1}}}, {"quantity": "the guest's mean stiffness against being moved alone, as a change in per cent from that of the atom that it replaces", "methods_and_checks": ["Each value is from VASP's force constants in that method, our T-matrix for one defect, and phono3py's Boltzmann equation, with our own sum over the three lowest branches. HSE06 and PBEsol take part of their force constants from r²SCAN, so the three aren't independent. Scattering by free carriers is left out, and for dopants that give them the measured added resistivity is typically four times r²SCAN's. For other impurities r²SCAN's is typically off by a factor of 1.6, either way. Both missed our pass mark of 1.5."], "members": [{"member": "C", "note": "It's at 2c (0.3333, 0.6667, 0.25). In r²SCAN the guest has moved 0.6 Å off the site of the N that it replaces, so it isn't a plain substitution. Our conductivity of pure β-Si3N4 is 1.5 to 2 times the measured one.", "r²SCAN": -20.0, "HSE06": -17.0, "PBEsol": -17.0}, {"member": "O", "note": "It's at 2c (0.3333, 0.6667, 0.25). Our conductivity of pure β-Si3N4 is 1.5 to 2 times the measured one.", "r²SCAN": -39.0, "HSE06": -39.0, "PBEsol": -40.0}, {"member": "P", "note": "It's rough in PBEsol, for a reason that its own record gives. It's at 6h (0.3303, 0.299, 0.25). Our conductivity of pure β-Si3N4 is 1.5 to 2 times the measured one.", "r²SCAN": -22.0, "HSE06": -25.0, "PBEsol": -26.0}, {"member": "S", "note": "It's at 2c (0.3333, 0.6667, 0.25). Our conductivity of pure β-Si3N4 is 1.5 to 2 times the measured one.", "r²SCAN": -26.0, "HSE06": -26.0, "PBEsol": -27.0}, {"member": "Se", "note": "It's at 2c (0.3333, 0.6667, 0.25). Our conductivity of pure β-Si3N4 is 1.5 to 2 times the measured one.", "r²SCAN": -24.0, "HSE06": -25.0, "PBEsol": -26.0}], "agreement": {"margin": 2.0, "all methods": {"on_each_member's_sign": {"agree": 5, "disagree": 0}, "on_each_pair's_order": {"agree": 6, "disagree": 0, "too_close_to_tell": 4}}, "HSE06 against r²SCAN": {"on_each_member's_sign": {"agree": 5, "disagree": 0}, "on_each_pair's_order": {"agree": 6, "disagree": 0, "too_close_to_tell": 4}, "mean_difference": -0.2, "mean_absolute_difference_as_percent_of_the_mean_size": 5.3, "mean_absolute_difference_in_changes_between_members_as_percent_of_their_mean_size": 31.0}, "PBEsol against r²SCAN": {"on_each_member's_sign": {"agree": 5, "disagree": 0}, "on_each_pair's_order": {"agree": 6, "disagree": 0, "too_close_to_tell": 4}, "mean_difference": -1.0, "mean_absolute_difference_as_percent_of_the_mean_size": 8.4, "mean_absolute_difference_in_changes_between_members_as_percent_of_their_mean_size": 35.7}}}]}